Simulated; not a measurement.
{"formula": "DyGa", "space_group": "Cmcm", "property": "magnetic ground state among collinear orders", "method": {"name": "r²SCAN", "program": "our DFT code", "known_error": "On metals with no moment on V to Ni or in an f shell in our tests, it told rightly whether a magnet has a net moment or is an antiferromagnet in 4 of 7, gave moments to 7 of 18 that have no magnetic order, and made weak magnets' moments several times too large. Its competing phases and elements may have used one too. Put on one zero, their energies agreed within 0.13 meV per atom in nine of ten, but about one magnetic run in fifty ended in another state."}, "notes": ["The moments are spins alone, and a site's is that within a sphere whose radius is about 0.4 of its atom's shortest bond.", "The polarisation is averaged over about 0.1 eV.", "Dy is calculated as trivalent, with its 4f electrons held in the core, so their moment and levels are left out. Its PAW file is pslibrary's, regenerated with an added f projector that was set by agreement with VASP."], "caution": "Some of these results are doubtful; see the notes after them.", "structure": {"cell": {"a": 4.311, "b": 10.823, "c": 4.051}, "sites": [["Dy", "4c", 0, 0.1391, 0.25], ["Ga", "4c", 0, 0.4254, 0.25]], "relaxed_in": "r²SCAN", "starting_structure": "a measured one from the Crystallography Open Database"}, "values": {"magnetic_order_without_4f_moments": "ferromagnetic", "kind_of_order_is_decided_in_this_method": true, "net_moment_without_4f_moments_μB_per_formula_unit": 0.24, "magnetisation_without_4f_moments_T": 0.059, "site_moments_without_4f_moments_μB": {"Dy": 0.09}, "spin_polarisation_at_fermi_level_percent_without_4f_moments": 38, "list_of_orders": [{"order": "parallel spins", "energy_meV_per_magnetic_atom": 0}, {"order": "no moments", "energy_meV_per_magnetic_atom": 9.5}]}, "measured": ["The measured magnetic order is ferromagnetic, at 3 K, by neutron diffraction (Susilo et al., Journal of Magnetism and Magnetic Materials, 2014). The calculation holds the 4f electrons of Dy in the core, and so leaves out their moments.", "The measured ordered moment of its Dy atoms is 9.8 ± 0.2 μB, at 3 K, by neutron diffraction (Susilo et al., Journal of Magnetism and Magnetic Materials, 2014). The calculation holds the 4f electrons of Dy in the core, and so leaves out their moments.", "A real order can be non-collinear, or repeat over a longer distance than any of the few arrangements that are calculated.", "An ordered moment that is measured by neutrons includes the orbital part, and in an antiferromagnet is lowered by zero-point fluctuations of the spins, while a calculated one is the spin within a sphere."], "ground_state": {"method": "r²SCAN", "program": "our DFT code", "energy_above_hull_meV_per_atom": 0}, "notes_on_the_results": {"notes": ["By their coarse meshes of k-points, the list's energies can be several meV off.", "Its only moments lie outside the 4f shells of Dy. The real crystal's order would be set by the 4f moments, which are left out.", "DFT often gives a metal weak moments, outside its 4f shells, that the real one lacks, so this one's may not be real.", "This is the lowest state found from seven collinear starts. The list's distances and energies, per Dy, are from rougher runs with fewer k-points, on the structure relaxed from parallel spins. With the two compared states relaxed and with the full k-points, the best other state lies 8.2 meV per Dy higher."]}}